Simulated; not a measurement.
{"formula": "Li2In2SiS6", "space_group": "Cc", "property": "relaxed structure and ground state", "method": {"name": "PBE0", "program": "dft", "in_general": "The crystal is relaxed with density functional theory in a plane-wave PAW code, using PBE0, a hybrid functional with a quarter of exact exchange, with spin. DFT starts from a learned potential's guess (PET-MAD or PET-OMat) where that lies near the starting structure, and from the starting structure too where the guess goes far. A few collinear magnetic orders are tried wherever a moment survives, and the relaxation keeps the starting symmetry unless such an order lowers it. All this is at 0 K, for perfectly ordered crystals, without zero-point energy, spin–orbit coupling, a Hubbard U or long-range dispersion forces. Here r²SCAN relaxes each crystal first and searches its magnetic orders. PBE0 then relaxes it again on a coarser k-mesh, and its energy is corrected to the usual mesh by the change that r²SCAN shows between the two. In HSE06, where we tested it, that leaves an error of about 2 meV per atom in an insulator, and up to 20 in a metal. Where both functionals give a crystal no moments and a gap of over 0.15 eV, and r²SCAN shows that the coarser mesh displaces its structure, that is corrected in the same way.", "caveats": ["PBE0 is meant for wide gaps. In our tests, those that it put under 5 eV were 0.5 eV too wide on average, though ZnO's and AgCl's were a little too narrow."]}, "structure": {"cell": {"a": 12.172, "b": 7.095, "c": 12.148, "beta": 110}, "sites": [["Li", "4a", 0, 0.1008, 0], ["Li", "4a", 0.2078, 0.2938, 0.6588], ["In", "4a", 0.0204, 0.4033, 0.3082], ["In", "4a", 0.3443, 0.0685, 0.0036], ["Si", "4a", 0.2735, 0.23, 0.2475], ["S", "4a", 0.015, 0.2553, 0.4901], ["S", "4a", 0.2012, 0.2528, 0.0632], ["S", "4a", 0.2072, 0.0163, 0.7993], ["S", "4a", 0.2236, 0.4744, 0.3197], ["S", "4a", 0.3951, 0.2274, 0.6182], ["S", "4a", 0.4578, 0.2415, 0.3056]], "relaxed_in": "PBE0", "starting_structure": "a measured one from the Crystallography Open Database", "before_relaxation": {"space_group": "Cc", "cell": {"a": 12.074, "b": 7.022, "c": 12.08, "beta": 110.06}, "sites": [["Li", "4a", 0, 0.0979, 0], ["Li", "4a", 0.2106, 0.3069, 0.6538], ["In", "4a", 0.0235, 0.402, 0.3089], ["In", "4a", 0.3443, 0.0703, 0.0039], ["Si", "4a", 0.2761, 0.2326, 0.2491], ["S", "4a", 0.0171, 0.2553, 0.4912], ["S", "4a", 0.2023, 0.2611, 0.0637], ["S", "4a", 0.2066, 0.0141, 0.7994], ["S", "4a", 0.2287, 0.4776, 0.3252], ["S", "4a", 0.397, 0.2287, 0.6183], ["S", "4a", 0.4616, 0.2431, 0.3035]]}}, "values": {"volume_Å3_per_atom": 22.41, "density_g_per_cm3": 3.13, "formation_energy_eV_per_atom": -1.0, "band_gap_eV": 4.0, "least_direct_gap_eV": 4.0, "magnetic_order": "none"}, "measured": ["Measured at an unlisted temperature: a = 12.074 Å, b = 7.022 Å, c = 12.080 Å and β = 110.06° (Yin et al., Inorganic Chemistry, 2012; COD 4329223). The relaxed volume is 2.5% larger. In the measured cell, the relaxed fractional coordinates put every atom within 0.12 Å of its measured place."], "notes_on_the_results": {"notes": ["Relaxed Li₂In₂SiS₆: space group Cc, 22 atoms in the primitive cell, 22.41 Å³ per atom, 3.13 g/cm³", "Neighbours: Li1 and Li2 have 4 S at 2.50 to 2.61 Å [LiS₄, with angles of 88 to 124°]. In1 and In2 have 4 S at 2.47 to 2.51 Å [InS₄ tetrahedron, angles 94 to 119°]. Si has 4 S (3 at 2.11 and 1 at 2.12 Å) [SiS₄ tetrahedron, angles 105 to 114°]. S1 and S5 have 2 In at 2.47 to 2.48 Å and 2 Li at 2.54 to 2.55 Å. S2, S3, S4 and S6 have 1 Si at 2.11 to 2.12 Å, 1 In at 2.48 to 2.51 Å and 1 Li at 2.50 to 2.61 Å. The shortest In–Si distance is 3.55 Å, Li–Si 3.55 Å, In–In 3.71 Å, Li–Li 3.82 Å and Li–In 3.83 Å.", "DFT ends in this structure both from the starting structure and from a learned potential's guess. Those two relaxations were in r²SCAN, from whose result PBE0 went on.", "Formation energy: −1.000 eV per atom, from bcc Li (space group Im-3m), tetragonal In (space group I4/mmm), Si (space group Fd-3m) and orthorhombic S₈ (space group Fddd).", "Magnetism: no moments.", "r²SCAN had relaxed the crystal to 22.34 Å³ per atom.", "Band gap (PBE0): 4.00 eV, direct, at Γ. On this structure r²SCAN's gap is 2.69 eV, and direct. PBE0 is meant for wide gaps. In our tests, those that it put under 5 eV were 0.5 eV too wide on average, though ZnO's and AgCl's were a little too narrow."]}, "run_times": {"this_calculation": ["The learned potential PET-MAD, first guess at the structure, which DFT may not use (22 atoms): 13 s on 4 vCPUs (AMD EPYC).", "r²SCAN single point, 4 runs (22 atoms): from 13 s (24 k-points, spin-polarised) to 16 s (81 k-points) on 16 vCPUs (AMD EPYC), summing to 57 s.", "r²SCAN single point (22 atoms, 15 k-points): 14 s on 4 vCPUs (Intel Xeon).", "r²SCAN relaxation, 2 runs (22 atoms, 5 steps): 7 s (15 k-points) and 15 s (24 k-points) on 16 vCPUs (AMD EPYC).", "PBE0 relaxation (22 atoms, 15 k-points, 6 steps): 50 s on 16 vCPUs (AMD EPYC).", "r²SCAN single point with band energies (22 atoms, 24 k-points, bands at 54 k-points): 13 s on 16 vCPUs (AMD EPYC).", "r²SCAN single point with band energies (22 atoms, 24 k-points, bands at 5 k-points): 20 s on 4 vCPUs (Intel Xeon).", "PBE0 single point (22 atoms, 24 k-points): 17 s on 32 vCPUs (AMD EPYC).", "Together these used 50 vCPU-minutes."]}}